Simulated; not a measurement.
{"formula": "CaMg3(CO3)4", "space_group": "R32", "property": "relaxed structure and formation energy", "method": {"name": "r²SCAN", "program": "dft", "known_error": "On oxides and halides in our tests, it missed measured formation enthalpies by 0.07 eV per atom and volumes by 1% on average. Its competing phases and elements may have used any of our builds. Put on one zero, their energies agreed within 0.13 meV per atom in nine of ten, but about one magnetic run in fifty ended in another state."}, "notes": ["A learned potential took the relaxation's first steps, and DFT finished it. No distortion of lower symmetry was looked for, except any that an order of spins or orbitals brings, so the crystal may be unstable against one.", "The hull is built from a list of measured and predicted phases of these elements, in the same method. Most of those were relaxed by a learned potential and then loosely by DFT, which in a few left the potential's cell as it was.", "A label such as C1 counts that element's sites, in the structure's order.", "The formation energy is relative to fcc Ca, hcp Mg, graphite and O₂ molecules.", "Our list of phases has no other structure of this formula, so none was compared.", "The gap in r²SCAN is typically 20 to 30% too narrow, by our tests."], "values": {"formation_energy_eV_per_atom": -2.264, "energy_above_hull_meV_per_atom": 5, "cohesive_energy_eV_per_atom": 5.85, "band_gap_eV": 5.69, "gap_is_direct": false, "least_direct_gap_eV": 5.7, "density_g_per_cm3": 2.89, "volume_Å3_per_atom": 10.14, "magnetic_order": "none", "dimensions_of_bonding": 3, "is_polar": false, "nearest_neighbours_Å": {"C–O": 1.28, "Mg–O": 2.03, "Ca–O": 2.4}, "neighbours": {"Ca": "6 O at 2.40 Å [CaO₆ trigonal prism; 6 more O at 3.16 Å]", "Mg": "6 O (2 at 2.03 and 4 at 2.10 Å) [MgO₆ octahedron, angles 77 to 100°]", "C1 and C2": "3 O at 1.28 to 1.29 Å", "O1 and O2": "1 C at 1.28 to 1.29 Å and 2 Mg at 2.10 Å", "O3": "1 C at 1.28 Å, 1 Mg at 2.03 Å and 1 Ca at 2.40 Å"}, "shortest_distances_of_other_pairs_Å": {"Mg–Mg": 3.29, "Ca–Mg": 3.8}, "lowest_mixture_of_other_formulas": [{"formula": "MgCO3", "space_group": "R-3c", "share_of_atoms": 0.5, "formation_energy_eV_per_atom": -2.211, "structure_is_from": "the Materials Project"}, {"formula": "CaMg(CO3)2", "space_group": "R-3", "share_of_atoms": 0.5, "formation_energy_eV_per_atom": -2.328, "structure_is_from": "the Materials Project"}], "energy_above_that_mixture_meV_per_atom": 5}, "measured": ["Measured at an unlisted temperature: a = 9.503 Å and c = 7.821 Å (American Mineralogist 71, 163, 1986; COD 1000052). The relaxed volume is 0.5% smaller. In the measured cell, the relaxed fractional coordinates put every atom within 0.02 Å of its measured place.", "The measured standard entropy is 14.98 J/(K·mol of atoms), at 298 K (assessed by Robie and Hemingway, U.S. Geological Survey Bulletin 2131, 1995).", "Measured: density 2.875 g/cm³ (huntite, X-ray density from cell).", "Measured: density 2.87 g/cm³ (huntite, calculated from X-ray cell).", "Measured: density 2.88 g/cm³ (huntite, 299 K, X-ray).", "Measured: formation enthalpy -4529.6 kJ/mol (huntite, 298.15 K).", "Measured: volume 10.20 Å³/atom (diffraction)."], "structure": {"cell": {"a": 9.507, "c": 7.773}, "sites": [["Ca", "3a", 0, 0, 0], ["Mg", "9d", 0.5438, 0, 0], ["C", "3b", 0, 0, 0.5], ["C", "9e", 0.4553, 0, 0.5], ["O", "9e", 0.5909, 0, 0.5], ["O", "9e", 0.8649, 0, 0.5], ["O", "18f", 0.0106, 0.2088, 0.1826]], "relaxed_in": "r²SCAN", "before_relaxation": {"source": "a measured one from the Crystallography Open Database", "space_group": "R32", "cell": {"a": 9.503, "c": 7.821}, "sites": [["Ca", "3a", 0, 0, 0], ["Mg", "9d", 0.5443, 0, 0], ["C", "3b", 0, 0, 0.5], ["C", "9e", 0.4535, 0, 0.5], ["O", "9e", 0.5895, 0, 0.5], ["O", "9e", 0.8663, 0, 0.5], ["O", "18f", 0.0119, 0.2098, 0.1828]]}}, "notes_on_the_results": {"notes": ["Through its 6 O, Ca shares corners with 6 Mg and 6 C. Through its 6 O, Mg shares edges with 2 Mg, and corners with 2 Ca and 6 C. Through its 3 O, C1 shares corners with 6 Mg. Through its 3 O, C2 shares corners with 2 Ca and 4 Mg.", "The relaxed crystal is itself among the listed phases, one from the Materials Project, and the Materials Project or the COD lists a sample in its space group.", "No moments survive from a start with parallel spins.", "The band gap is indirect, from Γ to a point near k = (0, 0.01, 0.7). The least direct gap lies at a point near k = (0, 0.01, 0.7). Here k is in the reciprocal axes of the conventional cell."]}, "run_times": {"relaxation_and_ground_state": ["r²SCAN single point, 2 runs (20 atoms): 15 s (54 k-points, spin-polarised) and 15 s (6×6×6 k-mesh) on 4 vCPUs (AMD EPYC).", "r²SCAN relaxation (20 atoms, 54 k-points, 5 steps): 22 s on 4 vCPUs (Intel Xeon).", "r²SCAN single point with band energies (20 atoms, 54 k-points, bands at 63 k-points): 10 s on 16 vCPUs (AMD EPYC).", "r²SCAN single point with band energies, 2 runs (20 atoms, 54 k-points): 15 s (bands at 29 k-points) and 17 s (bands at 34 k-points) on 4 vCPUs (AMD EPYC).", "Together these used 8.3 vCPU-minutes."]}}